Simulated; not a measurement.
{"material": "P6₃mc AlN(10-10) on P4₂/mnm IrO₂(110)", "what": "A dielectric film's permittivity, and the inverse capacitance of its ideal interface, calculated in r²SCAN+rVV10", "check_against_measurements": "The interface capacitance from this method failed its check against measurements, so it is only an ideal, abrupt interface's and shouldn't be taken for a real device's. On six measured capacitors it did worse than guessing, being about 60 m²/F too low for two of amorphous Al₂O₃, for which sapphire stood in, and from 7 too low to 9 too high for the others. The permittivities were far better than guessing, but also missed the bars that were set beforehand: the static one through a few crystals with soft modes, and the electronic one narrowly.", "cell": {"method": "Both lattices are from r²SCAN+rVV10 in VASP, and the electrode is strained to fit the film. This is the pair's smallest fit, whose faces needn't be those that would grow. The learned potential PET-MAD, with D3's dispersion, relaxed 32 placings and chose the endings and how the two lie. r²SCAN+rVV10 in our DFT code then relaxed the stack to 0.01 eV/Å, within any symmetry that it nearly had, and with the electrode's last 3 Å held where that potential left it. The DFT runs have no spin. It wasn't searched for unstable modes, and nothing tests whether the two would react.", "film": {"bulk_lattice_lengths_A": [3.102, 3.102, 4.972], "atoms": 128, "thickness_between_outer_atoms_A": 19.9, "plane_at_the_interface_before_relaxing": "4 Al and 4 N"}, "electrode": {"bulk_lattice_lengths_A": [4.47, 4.47, 3.159], "atoms": 72, "thickness_between_outer_atoms_A": 12.1, "plane_at_the_interface_before_relaxing": "3 O", "strain_in_the_plane": "+4.9% and −1.8%"}, "shortest_distance_across": "1.50 Å, from the electrode's O to the film's N"}, "definitions": "The permittivity is along the film's normal. For a film of thickness t, 1/C per area is t/(ε ε₀) plus this one interface's inverse capacitance, and a capacitor's other interface adds its own. t counts from where the film would begin if all its atoms had the density of its middle, and each Å by which that plane is moved into the film adds 11.29/ε m²/F. A negative value only means that the film acts thinner than t. The added oxide thickness is the same quantity in Å of SiO₂. The electrode's imperfect screening is included. A small part of that, the Fermi level's rise within its bands, was worked out from its levels outside the program. Here t counts from 0.10 Å above the electrode's highest atom. Our DFT code's own output counts t from the input's dielectric_boundary, midway between the two sides, and lacks that small part, so it prints another value.", "with_relaxed_ions": {"method": "r²SCAN+rVV10, on 8×2 k-points with 0.15 eV of Gaussian smearing. A charged sheet over the film draws in 3×10¹² electrons per cm², and the values come from a straight line through the potential's change in the film. The ions relax in its field, at 0 K, with the film free along its normal and in shear but clamped in its plane. Constant forces cancel those that the first relaxation left.", "program": "Our DFT code (PAW, 500 eV)", "known_error": "The permittivity was a median of 4% from measurements at room temperature, on 39 crystals, but four of the five measured above 30 came out 18 to 110% too high. The inverse capacitance failed its check, and in trials on about 40 stacks a thicker film, a tighter relaxation or an electrode's finer k-mesh moved it by up to 0.8 m²/F, but for one that then fell into another structure.", "errors_from_the_lines_bend_and_any_leak_alone": {"permittivity": 0.06, "inverse_capacitance_m2_per_F": 0.1}, "static_permittivity": 7.89, "inverse_interface_capacitance_m2_per_F": 0.7, "added_oxide_thickness_A": 0.2}, "with_frozen_ions": {"method": "r²SCAN+rVV10, on 8×2 k-points with 0.15 eV of Gaussian smearing. A charged sheet over the film draws in 3×10¹² electrons per cm², and the values come from a straight line through the potential's change in the film. The ions are frozen.", "program": "Our DFT code (PAW, 500 eV)", "known_error": "The permittivity was 5% too high on average, against 36 measured crystals. This inverse capacitance wasn't compared with measurements. A k-mesh twice as fine moved it by up to 0.3 m²/F on ten electrodes. VASP repeated it within 0.5 on five of the six stacks that had a value in both codes.", "errors_from_the_lines_bend_and_any_leak_alone": {"permittivity": 0.02, "inverse_capacitance_m2_per_F": 0.1}, "electronic_permittivity": 4.2, "inverse_interface_capacitance_m2_per_F": 1.4, "added_oxide_thickness_A": 0.5}, "bulk_crystal": {"method": "The dielectric response of the film's bulk crystal in r²SCAN+rVV10, along the film's normal, at 0 K and in a fixed cell", "program": "our DFT code", "known_error": "Against measurements, the electronic value was 5% too high on average (41 crystals). The static one was a median of 5% off (43), but up to 60% too high where a mode is soft, and over three times too high in rutile.", "pressure_at_this_lattice_GPa": 0.3, "static_permittivity": 7.74, "electronic_permittivity": 4.19}, "structure": {"about": "As relaxed above. The first 128 atoms are the film's.", "cell_in_the_plane_A": [[3.102, 0.0], [0.0, 19.887]], "symbols": "Al N Al N Al N Al N Al N Al N Al N Al N Al N Al N Al N Al N Al N Al N Al N Al N Al N Al N Al N Al N Al N Al N Al N Al N Al N Al N Al N Al N Al N Al N Al N Al N Al N Al N Al N Al N Al N Al N Al N Al N Al N Al N Al N Al N Al N Al N Al N Al N Al N Al N Al N Al N Al N Al N Al N Al N Al N Al N Al N Al N Al N Al N Al N Al N O Ir Ir O O O O Ir Ir O O O O Ir Ir O O O O Ir Ir O O O O Ir Ir O O O O Ir Ir O O O O Ir Ir O O O O Ir Ir O O O O Ir Ir O O O O Ir Ir O O O O Ir Ir O O O O Ir Ir O O O", "positions_A": "1.52 4.80 38.57; 1.52 3.06 38.77; 3.08 2.47 38.00; 3.08 0.58 37.92; 3.08 4.92 36.09; 3.08 3.03 36.12; 1.53 2.46 35.24; 1.53 0.55 35.23; 1.53 4.93 33.43; 1.53 3.03 33.43; -0.02 2.45 32.54; -0.03 0.55 32.53; 3.08 4.93 30.74; 3.08 3.03 30.74; 1.53 2.45 29.84; 1.53 0.55 29.83; 1.53 4.92 28.04; 1.53 3.03 28.04; -0.02 2.45 27.13; -0.02 0.55 27.12; 3.08 4.92 25.32; 3.09 3.03 25.33; 1.54 2.45 24.42; 1.53 0.55 24.39; 1.54 4.96 22.57; 1.55 3.04 22.63; 0.00 2.47 21.72; 0.00 0.53 21.63; -0.01 5.12 19.75; 0.01 3.14 19.97; 1.56 2.44 19.18; 1.57 0.54 18.92; 1.52 9.77 38.59; 1.52 8.02 38.78; 3.07 7.44 38.01; 3.08 5.54 37.93; 3.07 9.89 36.11; 3.07 8.00 36.14; 1.52 7.43 35.26; 1.52 5.52 35.23; 1.52 9.90 33.46; 1.52 8.00 33.46; -0.03 7.42 32.56; -0.03 5.52 32.54; 3.07 9.90 30.79; 3.07 8.00 30.77; 1.52 7.41 29.87; 1.53 5.51 29.84; 1.52 9.90 28.12; 1.52 8.00 28.08; -0.03 7.40 27.18; -0.02 5.51 27.13; 3.07 9.89 25.46; 3.07 7.99 25.40; 1.52 7.40 24.50; 1.53 5.51 24.41; 1.51 9.90 22.83; 1.52 8.02 22.73; -0.03 7.47 21.81; -0.02 5.58 21.66; 3.06 10.10 20.21; -0.04 8.25 20.10; 1.51 7.77 19.18; 1.54 5.92 18.97; 1.52 14.75 38.59; 1.52 13.01 38.79; 3.07 12.42 38.03; 3.07 10.52 37.95; 3.07 14.87 36.11; 3.07 12.98 36.15; 1.52 12.40 35.27; 1.52 10.50 35.26; 1.52 14.88 33.45; 1.52 12.98 33.47; -0.03 12.39 32.58; -0.03 10.49 32.58; 3.07 14.88 30.77; 3.07 12.98 30.79; 1.52 12.39 29.90; 1.52 10.49 29.90; 1.52 14.89 28.09; 1.52 12.99 28.11; -0.03 12.39 27.23; -0.03 10.49 27.24; 3.07 14.89 25.41; 3.06 12.99 25.45; 1.51 12.39 24.58; 1.52 10.50 24.59; 1.51 14.87 22.74; 1.49 12.99 22.80; 3.03 12.39 21.93; 3.06 10.53 21.99; 3.05 14.64 20.05; 2.95 12.78 20.12; 1.36 12.48 19.00; 1.52 10.57 19.22; 1.52 19.73 38.57; 1.52 17.98 38.78; 3.08 17.39 38.01; 3.07 15.49 37.94; 3.08 19.84 36.09; 3.08 17.95 36.13; 1.52 17.37 35.25; 1.52 15.47 35.25; 1.53 19.85 33.43; 1.52 17.95 33.45; -0.03 17.37 32.55; -0.03 15.47 32.56; 3.08 19.85 30.74; 3.08 17.96 30.76; 1.53 17.37 29.86; 1.52 15.47 29.88; 1.53 19.86 28.03; 1.53 17.96 28.07; -0.02 17.38 27.17; -0.03 15.48 27.20; 3.08 19.87 25.32; 3.08 17.97 25.37; 1.53 17.38 24.49; 1.52 15.48 24.51; 1.54 -0.04 22.57; 1.54 17.94 22.68; -0.01 17.32 21.82; 3.07 15.41 21.80; 0.01 19.74 19.78; 0.01 17.79 20.01; 1.55 16.99 19.30; 1.52 15.08 19.12; 1.62 0.33 6.00; 1.62 16.91 7.26; 0.07 0.33 7.16; 0.07 18.19 7.11; 0.07 15.62 7.12; 1.62 0.33 8.43; 1.63 16.86 9.14; 1.62 0.31 10.35; 0.08 16.87 10.34; 0.08 14.84 10.39; 0.07 18.90 10.33; 1.63 16.84 11.54; 1.62 0.31 12.28; 1.64 16.88 13.44; 0.07 0.32 13.50; 0.08 18.18 13.41; 0.09 15.58 13.54; 1.62 0.33 14.73; 1.64 17.06 15.31; 1.60 0.39 16.74; 0.09 17.20 16.47; 0.14 15.28 16.62; 0.06 19.10 16.64; 1.64 17.42 17.65; 1.62 13.59 6.00; 1.62 10.28 7.26; 0.07 13.59 7.16; 0.07 11.56 7.11; 0.07 8.99 7.12; 1.62 13.58 8.43; 1.62 10.26 9.19; 1.63 13.56 10.42; 0.07 10.27 10.42; 0.07 8.25 10.40; 0.08 12.28 10.41; 1.62 10.30 11.67; 1.64 13.54 12.43; 1.60 10.24 13.63; 0.09 13.56 13.71; 0.06 11.54 13.72; 0.05 8.96 13.59; 1.66 13.58 15.01; 1.57 10.12 15.59; 1.69 14.15 17.04; 0.01 9.76 16.75; 0.03 7.79 17.22; 0.20 12.79 17.48; 1.55 9.55 18.12; 1.62 6.96 6.00; 1.62 3.65 7.26; 0.07 6.96 7.16; 0.07 4.93 7.11; 0.07 2.36 7.12; 1.62 6.96 8.43; 1.62 3.63 9.14; 1.62 6.96 10.38; 0.07 3.65 10.34; 0.07 1.61 10.34; 0.07 5.67 10.35; 1.62 3.66 11.54; 1.61 6.95 12.35; 1.61 3.63 13.44; 0.06 6.95 13.59; 0.06 4.93 13.50; 0.06 2.34 13.43; 1.60 6.98 14.86; 1.59 3.52 15.33; 1.58 6.53 16.84; 0.04 3.48 16.50; 0.05 1.58 16.67; 0.03 5.38 16.54; 1.59 3.42 17.73"}, "run_times": ["structure search with the learned potential PET-MAD and D3 (200 atoms): 420 s on 16 vCPUs (AMD EPYC).", "r²SCAN+rVV10 relaxation of the stack in our DFT code (200 atoms): 437 s on 32 vCPUs (AMD EPYC).", "r²SCAN+rVV10 gating of the stack with frozen ions in our DFT code (200 atoms): 550 s on 32 vCPUs (AMD EPYC).", "r²SCAN+rVV10 gating of the stack with relaxed ions in our DFT code (200 atoms): 1,169 s on 60 vCPUs (Intel Xeon).", "r²SCAN+rVV10 dielectric response of the bulk crystal in our DFT code (4 atoms): 18 s on 16 vCPUs (AMD EPYC)."]}